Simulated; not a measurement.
{"formula": "Sr2Pt3AuBi4", "space_group": "P-4m2", "property": "orbital make-up of the electronic states", "method": {"name": "r²SCAN+rVV10, with Löwdin's projections of the states", "program": "our DFT code", "known_error": "In our tests on 61 crystals, our DFT code and VASP agreed within 0.05 eV on a centre and 1 point on a share nine times in ten, but another choice of orbitals often changes a share by 10 to 60% of itself, and typically moves a centre by 0.1 eV, or by 0.3 for an early metal's d and 0.7 for a metal's p."}, "notes": ["Our DFT code projects the states on free atoms' orbitals, made orthogonal by Löwdin's method, and our own script averages over energy, so counts and shares are approximate.", "A shell's centre is the mean energy of the middle 80% of its filled states, over all its element's atoms, and its marks are the means around their 10% and 90% points. Its count includes its share of the bonds, so a formally empty shell has one too.", "Energies are from the Fermi level, and states are counted down to −12 eV, or −17 for Bi 6s and Bi 6p. A shell may have gaps between its marks, so its centre is a mean and needn't be a level. Weight in a distant band can pull a mark far out, and the centre too.", "Densities of states are of both spins, and are converged to about 5%, except beside narrow peaks and in dips. Those at the Fermi level are averaged over about 0.1 eV, so beside a steep edge they take in its tail.", "The rest of the states lies in shells that aren't named, such as most elements' outer s, or in no orbital, as between the atoms. Most metals' empty p shells aren't projected on, so their neighbours' counts and shares take in part of that weight.", "The empty d shell of Sr is projected on for the shares, and not for the counts.", "The d shell of Sr is wide enough to take in part of the neighbours' states, so its weight at the Fermi level can be too high.", "These states are calculated without spin–orbit coupling, which would split Au 5d, Bi 6p and Pt 5d."], "values": {"filled_shells": {"Pt 5d": {"electrons_per_atom": 9.2, "centre_eV": -3.14, "lower_mark_eV": -4.7, "upper_mark_eV": -1.5}, "Au 5d": {"electrons_per_atom": 9.7, "centre_eV": -4.83, "lower_mark_eV": -5.7, "upper_mark_eV": -3.3}, "Bi 6s": {"electrons_per_atom": 1.8, "centre_eV": -11.28, "lower_mark_eV": -12.5, "upper_mark_eV": -4.4}, "Bi 6p": {"electrons_per_atom": 3.6, "centre_eV": -3.5, "lower_mark_eV": -5.9, "upper_mark_eV": -0.6}}, "states_at_the_fermi_level_per_eV_per_atom": 0.37, "mean_states_per_eV_per_atom_in_ranges_from_the_fermi_level": {"−1.5 to 0 eV": 0.53, "−0.3 to 0 eV": 0.4, "0 to 0.3 eV": 0.36, "0 to 1.5 eV": 0.32}, "shares_at_the_fermi_level_percent": {"Bi 6p": 43, "Pt 5d": 21, "Sr 4d": 14, "Bi 6s": 6, "Au 5d": 2, "the rest": 14}, "states_at_the_fermi_level_per_eV_per_atom_of_its_element": {"Sr 4d": 0.27, "Pt 5d": 0.26, "Au 5d": 0.09, "Bi 6s": 0.052, "Bi 6p": 0.4}}, "structure": {"cell": {"a": 4.859, "c": 10.925}, "sites": [["Sr", "2g", 0, 0.5, 0.2351], ["Pt", "1a", 0, 0, 0], ["Pt", "2g", 0, 0.5, 0.6236], ["Au", "1b", 0.5, 0.5, 0], ["Bi", "1c", 0.5, 0.5, 0.5], ["Bi", "1d", 0, 0, 0.5], ["Bi", "2g", 0, 0.5, 0.8687]], "relaxed_in": "r²SCAN+rVV10", "starting_structure": "a calculated one from the Alexandria database"}, "ground_state": {"method": "r²SCAN+rVV10", "program": "our DFT code", "energy_above_hull_meV_per_atom": 64, "magnetic_order": "none"}, "notes_on_the_results": {"notes": ["Within 1.5 eV of the Fermi level the density of states, per eV and atom and averaged over about 0.1 eV, is highest (0.62) at −0.60 eV. Within 1.5 eV of the Fermi level it is lowest (0.25) at +1.25 eV."]}, "run_times": {"this_property": ["Our DFT code, r²SCAN+rVV10 single point with density of states, 2 runs (10 atoms, 196 k-points, 1,176-point k-mesh for the density of states): 38 to 42 s each on 16 vCPUs (AMD EPYC).", "Of these, the runs added for the analysis of the shells (methods run: r²SCAN+rVV10) used 11 vCPU-minutes.", "Of these, the runs added for the analysis of the Fermi level (methods run: r²SCAN+rVV10) used 10 vCPU-minutes.", "A calculation may also rest on runs that weren't added for it."]}}